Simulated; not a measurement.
{"formula": "K4(CO3)2·3H2O", "space_group": "C2/c", "property": "relaxed structure and formation energy", "method": {"name": "r²SCAN+rVV10", "program": "dft", "known_error": "On molecular and organic crystals with hydrogen in our tests, none with a Hubbard U, it put 14 formation energies 0.1 eV per atom below their measured enthalpies, and made volumes 5% too small, on average. Its competing phases and elements may have used one too. Put on one zero, their energies agreed within 0.13 meV per atom in nine of ten, but about one magnetic run in fifty ended in another state."}, "notes": ["The hull is built from a list of measured and predicted phases of these elements, in the same method. Most of those were relaxed by a learned potential and then loosely by DFT, which in a few left the potential's cell as it was.", "The formation energy leaves out zero-point energy, which matters with so much hydrogen.", "A label such as K1 counts that element's sites, in the structure's order.", "The formation energy is relative to bcc K, H₂ molecules, graphite and O₂ molecules.", "Our list of phases has no other structure of this formula, so none was compared.", "The gap in r²SCAN+rVV10 is typically 20 to 30% too narrow, by our tests."], "structure": {"cell": {"a": 11.743, "b": 13.552, "c": 7.032, "beta": 120.51}, "sites": [["K", "4e", 0, 0.1135, 0.25], ["K", "4e", 0, 0.8159, 0.25], ["K", "8f", 0.1448, 0.3506, 0.5434], ["H", "8f", 0.0689, 0.453, 0.8481], ["H", "8f", 0.1771, 0.0275, 0.6287], ["H", "8f", 0.2128, 0.0721, 0.0478], ["C", "8f", 0.1913, 0.3249, 0.1509], ["O", "4e", 0, 0.4998, 0.25], ["O", "8f", 0.1047, 0.2693, 0.1546], ["O", "8f", 0.1478, 0.041, 0.08], ["O", "8f", 0.1748, 0.3566, 0.9643], ["O", "8f", 0.2033, 0.1506, 0.6663]], "relaxed_in": "r²SCAN+rVV10", "before_relaxation": {"source": "a measured one from the Crystallography Open Database", "space_group": "C2/c", "cell": {"a": 11.818, "b": 13.747, "c": 7.109, "beta": 120.77}, "sites": [["K", "4e", 0, 0.1181, 0.25], ["K", "4e", 0, 0.8132, 0.25], ["K", "8f", 0.144, 0.35, 0.5426], ["H", "8f", 0.057, 0.4656, 0.828], ["H", "8f", 0.174, 0.0148, 0.633], ["H", "8f", 0.189, 0.055, 0.046], ["C", "8f", 0.1929, 0.3265, 0.1518], ["O", "4e", 0, 0.5011, 0.25], ["O", "8f", 0.1064, 0.2727, 0.1532], ["O", "8f", 0.1481, 0.0411, 0.0838], ["O", "8f", 0.177, 0.3581, 0.9696], ["O", "8f", 0.2027, 0.1512, 0.6664]]}}, "values": {"formation_energy_eV_per_atom": -1.595, "energy_above_hull_meV_per_atom": 0, "cohesive_energy_eV_per_atom": 4.39, "band_gap_eV": 4.86, "gap_is_direct": false, "least_direct_gap_eV": 4.95, "density_g_per_cm3": 2.28, "volume_Å3_per_atom": 11.48, "magnetic_order": "none", "dimensions_of_bonding": 3, "is_polar": false, "nearest_neighbours_Å": {"H–O": 0.99, "C–O": 1.28, "K–O": 2.69}, "neighbours": {"K1": "8 O at 2.69 to 2.95 Å [distorted KO₈ triangular dodecahedron]", "K2": "8 O at 2.72 to 2.97 Å [2 more O at 3.34 Å]", "K3": "9 O at 2.76 to 3.41 Å [1 more O at 3.73 Å]", "H1, H2 and H3": "1 O at 0.99 Å, facing 1 O at 1.67 to 1.70 Å (O–H···O 167 to 169°)", "C": "3 O (1 at 1.28 and 2 at 1.30 Å)", "O1": "2 H at 0.99 Å (99° apart) and 4 K (2 at 2.77 and 2 at 3.41 Å, the nearest two 86° apart)", "O2": "1 C at 1.28 Å and 5 K at 2.69 to 3.08 Å", "O3": "2 H at 0.99 Å (108° apart) and 4 K at 2.74 to 2.95 Å", "O4": "1 C at 1.30 Å and 2 K at 2.80 and 2.97 Å", "O5": "1 C at 1.30 Å and 4 K at 2.72 to 2.83 Å"}, "shortest_distances_of_other_pairs_Å": {"K–C": 3.09, "K–K": 3.55}, "lowest_mixture_of_other_formulas": [{"formula": "K2CO3", "space_group": "P2_1/c", "share_of_atoms": 0.571, "formation_energy_eV_per_atom": -1.955, "structure_is_from": "the Materials Project"}, {"formula": "H2O", "space_group": "R-3", "share_of_atoms": 0.429, "formation_energy_eV_per_atom": -1.067, "structure_is_from": "the Materials Project"}], "energy_above_that_mixture_meV_per_atom": -21}, "measured": ["Measured at 298 K: a = 11.818 Å, b = 13.747 Å, c = 7.109 Å and β = 120.77° (Acta Crystallographica, Section E, 2001; COD 2200592). The relaxed volume is 2.8% smaller. In the measured cell, the relaxed fractional coordinates put every atom but H within 0.07 Å of its measured place, and every H within 0.37 Å. A measured place of H is often rough, above all where it was found with X-rays, which hardly see H and put it too near the atom that it is bonded to.", "Measured: density 2.13 g/cm³ (monoclinic)."], "notes_on_the_results": {"notes": ["DFT reaches this structure both by itself and after a learned potential has taken the relaxation's first steps. No distortion of lower symmetry was looked for, except any that an order of spins or orbitals brings, so the crystal may be unstable against one.", "The relaxed crystal is itself among the listed phases, one from the Materials Project, and the Materials Project or the COD lists a sample in its space group.", "No moments survive from a start with parallel spins.", "The band gap is indirect, from the zone-boundary point k = (0, 1, 0) to Γ. The least direct gap lies at Γ. Here k is in the reciprocal axes of the conventional cell."]}, "run_times": {"relaxation_and_ground_state": ["The learned potential PET-MAD, first guess at the structure, which DFT may not use (42 atoms): 14 s on 4 vCPUs (Intel Xeon).", "r²SCAN+rVV10 single point, 3 runs (42 atoms): from 13 s (24 k-points, spin-polarised) to 15 s (90 k-points) on 16 vCPUs (AMD EPYC), summing to 42 s.", "r²SCAN+rVV10 relaxation, 2 runs (42 atoms): 17 s (24 k-points, 7 steps) and 17 s (18 k-points, 8 steps) on 16 vCPUs (AMD EPYC).", "r²SCAN+rVV10 single point with band energies, 2 runs (42 atoms, 24 k-points): 10 s (bands at 10 k-points) and 20 s (bands at 67 k-points) on 16 vCPUs (AMD EPYC).", "Together these used 29 vCPU-minutes."]}}